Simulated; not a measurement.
{"formula": "HfPd6Te", "space_group": "P4/mmm", "property": "Bader charges", "method": {"name": "r²SCAN, with Bader's analysis of the density", "program": "our DFT code", "known_error": "In our tests on over 100 crystals, our DFT code's and VASP's mean charges of an element differed by 0.01 e in the median, and by about 0.3 e at most, in perchlorates, where our DFT code's match a calculation with all the electrons."}, "notes": ["Sites are numbered by element in the order of the structure's list, and are given only where an element's atoms differ by 0.05 e or more.", "A Bader charge is not an oxidation state: in a salt it's usually smaller, and in an alloy it also counts how the atoms share the space.", "Our own script averages the atoms' charges, and gives any maximum of the density on a bond between two like atoms of a non-metal or metalloid to those atoms.", "Electrons between the atoms, as in an electride, count as an atom's unless the density has a maximum there.", "The values leave out spin–orbit coupling."], "structure": {"cell": {"a": 4.007, "c": 8.14}, "sites": [["Hf", "1a", 0, 0, 0], ["Pd", "1c", 0.5, 0.5, 0], ["Pd", "1d", 0.5, 0.5, 0.5], ["Pd", "4i", 0, 0.5, 0.2374], ["Te", "1b", 0, 0, 0.5]], "relaxed_in": "r²SCAN", "starting_structure": "a calculated one from the Alexandria database"}, "values": {"mean_charges_e": {"Hf": 1.87, "Pd": -0.34, "Te": 0.17}, "charges_of_unlike_sites_e": {"Pd1": -0.5, "Pd2": -0.12, "Pd3": -0.35}, "mean_basin_volumes_Å3": {"Hf": 12.2, "Pd": 16.4, "Te": 20.1}}, "ground_state": {"method": "r²SCAN", "program": "our DFT code", "energy_above_hull_meV_per_atom": 57, "magnetic_order": "none"}, "run_times": {"this_property": ["Our DFT code, r²SCAN single point with Bader charges (8 atoms, 648 k-points): 23 s on 4 vCPUs (AMD EPYC)."]}}